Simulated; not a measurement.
{"formula": "Rb3KMg2Cl8", "space_group": "P-3m1", "property": "spin–orbit splittings at the band edges", "method": {"name": "r²SCAN with spin–orbit coupling", "program": "dft", "known_error": "In our tests on 11 semiconductors with no atom heavier than tellurium, r²SCAN's split-off energies were typically 5% under the measured ones (in Carrier and Wei, arXiv:cond-mat/0403409), while its gaps are usually too narrow, and its spin splittings have had only one test against measurement (Sakano et al., arXiv:1205.3005)."}, "notes": ["The bands, and so the gap, were made self-consistent with spin–orbit coupling, with no atom moved.", "The crystal has an inversion, which with time reversal keeps every level twofold, so no band's spins are split.", "The remaining notes are on the crystal's structure and ground state.", "The gap of a halide in r²SCAN+rVV10 is typically 25 to 35% too narrow, by our tests."], "values": {"r²SCAN_gap_without_the_coupling_eV": 5.61, "r²SCAN_gap_with_the_coupling_eV": 5.57, "valence_top_at": "Γ", "conduction_bottom_at": "Γ", "valence_spin_splitting_meV": 0, "valence_spin_splitting_coefficient_α_eV_Å": 0, "conduction_spin_splitting_meV": 0, "conduction_spin_splitting_coefficient_α_eV_Å": 0}, "structure": {"cell": {"a": 7.437, "c": 9.306}, "sites": [["Rb", "1a", 0, 0, 0], ["Rb", "2d", "1/3", "2/3", 0.3915], ["K", "1b", 0, 0, 0.5], ["Mg", "2d", "1/3", "2/3", 0.8155], ["Cl", "2d", "1/3", "2/3", 0.0597], ["Cl", "6i", 0.1713, 0.8287, 0.7043]], "relaxed_in": "r²SCAN+rVV10", "starting_structure": "a calculated one from the Alexandria database"}, "ground_state": {"method": "r²SCAN+rVV10", "program": "dft", "energy_above_hull_meV_per_atom": 86, "magnetic_order": "none"}, "notes_on_the_results": {"notes": ["Without the coupling, neither edge is a threefold level that lies clear of the other bands, so no split-off energy is given."]}, "run_times": {"this_property": ["r²SCAN single point, 2 runs (14 atoms): 10 s (18 k-points) and 19 s (100 k-points) on 4 vCPUs (Intel Xeon).", "r²SCAN single point with band energies, 2 runs (14 atoms, 18 k-points): 13 s (bands at 4 k-points) and 25 s (bands at 24 k-points) on 4 vCPUs (Intel Xeon).", "r²SCAN+SOC single point with band energies (14 atoms, 18 k-points, with a search for the band edges over many further k-points): 8 s on 16 vCPUs (Intel Xeon).", "Together these used 6.6 vCPU-minutes."]}}